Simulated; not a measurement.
{"formula": "Pt2ZrGe", "space_group": "Cmcm", "property": "relaxed structure and formation energy", "method": {"name": "r²SCAN", "program": "our DFT code", "known_error": "On alloys and other crystals with few anions or none in our tests, it missed measured formation enthalpies by 0.05 eV per atom and volumes by 1.5% on average. Its competing phases and elements may have used any of our builds. Put on one zero, their energies agreed within 0.13 meV per atom in nine of ten, but about one magnetic run in fifty ended in another state."}, "notes": ["A learned potential took the relaxation's first steps, and DFT finished it. No distortion of lower symmetry was looked for, except any that an order of spins or orbitals brings, so the crystal may be unstable against one.", "The values with spin–orbit coupling rest on a further run, with no atom moved. All the others leave it out. In our tests on six compounds, our DFT code and VASP differed by 0.01 eV per atom on average in the coupling's effect on the formation energy.", "The hull is built from a list of measured and predicted phases of these elements, in the same method. Most of those were relaxed by a learned potential and then loosely by DFT, which in a few left the potential's cell as it was.", "In our tests the cohesive energies of 22 transition metals missed by 0.4 eV per atom on average, and a compound carries its elements' errors in proportion.", "The states at the Fermi level are averaged over about 0.1 eV.", "The formation energy is relative to fcc Pt, ω-Zr (lower in r²SCAN than its usual form) and diamond Ge.", "Our list of phases has no other structure of this formula, so none was compared."], "values": {"formation_energy_eV_per_atom": -0.949, "energy_above_hull_meV_per_atom": 63, "cohesive_energy_eV_per_atom": 6.18, "band_gap_eV": 0.0, "states_at_fermi_level_per_eV_per_atom": 0.42, "unenhanced_sommerfeld_coefficient_mJ_per_K2_per_mol_of_atoms": 1.0, "density_g_per_cm3": 13.67, "volume_Å3_per_atom": 16.82, "magnetic_order": "none", "formation_energy_with_spin_orbit_eV_per_atom": -0.928, "band_gap_with_spin_orbit_eV": 0.0, "states_at_fermi_level_with_spin_orbit_per_eV_per_atom": 0.42, "dimensions_of_bonding": 3, "is_polar": false, "nearest_neighbours_Å": {"Pt–Ge": 2.5, "Zr–Ge": 2.82}, "neighbours": {"Pt": "3 Ge (1 at 2.50 and 2 at 2.58 Å), 4 Pt (1 at 2.72, 1 at 2.80 and 2 at 3.12 Å) and 5 Zr (2 at 2.96, 2 at 3.02 and 1 at 3.42 Å)", "Zr": "3 Ge (1 at 2.82 and 2 at 2.89 Å), 10 Pt (4 at 2.96, 4 at 3.02 and 2 at 3.42 Å) and 2 Zr at 3.65 Å", "Ge": "6 Pt (2 at 2.50 and 4 at 2.58 Å) and 3 Zr (1 at 2.82 and 2 at 2.89 Å)"}, "shortest_distances_of_other_pairs_Å": {"Ge–Ge": 3.87}, "lowest_mixture_of_other_formulas": [{"formula": "ZrPtGe", "space_group": "F-43m", "share_of_atoms": 0.5, "formation_energy_eV_per_atom": -1.122, "structure_is_by_analogy": true}, {"formula": "ZrPt3", "space_group": "P6_3/mmc", "share_of_atoms": 0.333, "formation_energy_eV_per_atom": -1.119, "structure_is_from": "the Materials Project"}, {"formula": "PtGe", "space_group": "Pnma", "share_of_atoms": 0.167, "formation_energy_eV_per_atom": -0.471, "structure_is_from": "the Materials Project"}], "energy_above_that_mixture_meV_per_atom": 63}, "structure": {"cell": {"a": 3.872, "b": 9.944, "c": 6.99}, "sites": [["Pt", "8f", 0, 0.1322, 0.0498], ["Zr", "4c", 0, 0.4465, 0.25], ["Ge", "4c", 0, 0.7301, 0.25]], "relaxed_in": "r²SCAN", "before_relaxation": {"source": "a guess, made by putting other elements into a known structure and scaling its cell", "space_group": "Cmcm", "cell": {"a": 3.921, "b": 9.901, "c": 7.057}, "sites": [["Pt", "8f", 0, 0.1379, 0.0478], ["Zr", "4c", 0, 0.4433, 0.25], ["Ge", "4c", 0, 0.7267, 0.25]]}}, "notes_on_the_results": {"notes": ["The ZrPtGe in the mixture lies 58 meV per atom below a measured form, which is in space group Pnma (COD 8103046).", "No lower state came from starting with parallel or opposed spins."]}, "run_times": {"relaxation_and_ground_state": ["The learned potential PET-MAD, first guess at the structure, which DFT may not use (8 atoms): 11 s on 4 vCPUs (AMD EPYC).", "Our DFT code, r²SCAN single point, 8 runs (8 atoms): from 9 s (72 k-points, spin-polarised) to 19 s (750 k-points) on 4 vCPUs (AMD EPYC), summing to 1.7 min.", "Our DFT code, r²SCAN single point, 4 runs (16 atoms, spin-polarised, light settings): from 11 s (120 k-points) to 24 s (150 k-points) on 16 vCPUs (AMD EPYC), summing to 62 s.", "Our DFT code, r²SCAN relaxation (8 atoms, 288 k-points, 6 steps): 11 s on 16 vCPUs (AMD EPYC).", "Our DFT code, r²SCAN single point with band energies (8 atoms, 320 k-points, bands at 295 k-points): 11 s on 16 vCPUs (AMD EPYC).", "Our DFT code, r²SCAN single point with density of states (8 atoms, 144 k-points, 1,152-point k-mesh for the density of states): 20 s on 4 vCPUs (AMD EPYC).", "Our DFT code, r²SCAN+SOC single point with density of states (8 atoms, 144 k-points, 1,152-point k-mesh for the density of states): 24 s on 16 vCPUs (AMD EPYC).", "Together these used 38 vCPU-minutes."]}}